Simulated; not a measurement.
{"material": "ScB₁₂ on α-Ga₂O₃(11-20)", "family": "contacts to zinc oxide and gallium oxide", "design": {"semiconductor": "alpha-Ga2O3", "face": "(11-20)", "contact": "ScB12"}, "name": "ScB₁₂ on α-Ga₂O₃(11-20)", "semiconductor": "alpha-Ga2O3", "semiconductor_face": "(11-20)", "contact": "ScB12", "contact_structure": "relaxed from COD 1511397", "contact_space_group": "Fm-3m", "spin": "none, so any magnetic order is left out", "terminating_element": null, "segregated_element": null, "method": "Periodic cells of alternating semiconductor and contact, each with two interfaces and its own orientation of the contact, which takes the strain. The learned potential PET-MAD chose each cell's endings and arrangement. Our DFT code then relaxed all but the semiconductor's middle in r²SCAN (PAW, 480 eV). A barrier joins r²SCAN's Fermi level to the bulk's HSE06 band edges through the electrostatic potential in that middle, with spin–orbit coupling in the valence edge. It and the interface energy are means of the cell's two interfaces. The interface energy is against the bulk semiconductor and the strained contact, whose strain energy is the learned potential's, at the chemical potentials given, which are in the middle of any range that is left free, and against the pure element for any added atoms. That with no reservoir has each cell at the potentials that favour it least, of those that the two crystals allow. A relaxation has settled once its forces are under 0.12 eV/Å and the next step promises under 0.03 eV, or once they are under 0.35 eV/Å and two steps have gained under 0.03 eV.", "check_against_measurements": {"summary": "This method failed its comparison with measurements on such contacts. Against published electron barriers of 28 contacts on ZnO and β-Ga₂O₃, it was 0.57 eV off (root mean square), and 0.28 eV too low on average. The difference between two contacts was 0.75 eV off, which is worse than the 0.25 eV of predicting none, as it makes barriers vary with the metal far more than measured ones do. Compounds and interface energies are unchecked. That comparison came before the search was made to favour stoichiometric faces, and a rerun of most of its cases was still worse than predicting none. The calculated gaps of ZnO and β-Ga₂O₃ are only 2.50 and 4.19 eV, against a measured 3.35 (as quoted in Allen's thesis, University of Canterbury, 2008) and 4.88 (as quoted by Mock et al., Physical Review B 96, 245205, 2017), so hole barriers are probably too low. So these values are this method's, and aren't known to be a real contact's.", "properties": {}}, "notes": ["every interface is clean and at 0 K; the search lets the outer 3 to 4 Å of each crystal mix, which for a reactive metal can take up most or all of the contact, as that may be only 11 Å thick", "the search is short and can miss the lowest arrangement, and the barriers have no image lowering or band bending", "the k-mesh is shifted to leave out the zone's centre, so states at a band's very edge aren't sampled; a negative barrier means that the Fermi level lies in the band, and its size is rough", "VASP supplied the band edges' small steps from the k-mesh to the true extrema, and the spin–orbit shift", "in choosing the cells, any more or less O than a stoichiometric face has was priced at whichever end of the semiconductor's range of chemical potentials favours it least"], "caution": "Some of these results are doubtful; see the notes after them.", "electron_barrier_eV": -0.05, "hole_barrier_eV": 4.67, "hse06_band_gap_eV": 4.62, "interface_energy_J_per_m2": -2.09, "interface_energy_with_no_reservoir_J_per_m2": 0.54, "values_are": "means over the cells", "cells_without_a_result": 0, "barrier_standard_error_eV": 0.34, "barrier_standard_error_is": "from the difference between a cell's two interfaces", "chemical_potentials_against_the_elements_eV": {"Ga": -2.59, "O": -1.72, "Sc": -1.49, "B": -0.12}, "cells": [{"contact_face": "(110)", "contact_strains_percent": [4.9, -4.7], "area_angstrom2": 38.7, "formula": "B55Ga32O55Sc5", "electron_barrier_eV": -0.05, "hole_barrier_eV": 4.67, "interface_energy_J_per_m2": -2.09, "rough_electron_barriers_at_the_semiconductors_upper_and_lower_faces_from_the_field_in_its_middle_eV": [-0.39, 0.3], "k_mesh": [6, 4, 1], "largest_force_eV_per_angstrom": 0.112, "relaxation_settled": true, "thickest_mixed_layer_angstrom": 1.2, "contact_atoms": 60, "contact_atoms_over_3.6_angstrom_from_the_semiconductors": 29, "structure_from_the_learned_potential": {"lattice_angstrom": [[5.325, 0.0, 0.0], [0.659, 7.264, 0.0], [0.098, -0.16, 33.898]], "species": ["B", "B", "B", "B", "B", "B", "B", "B", "B", "B", "B", "Sc", "B", "O", "B", "B", "B", "B", "O", "B", "O", "O", "O", "O", "O", "Ga", "Ga", "Ga", "Ga", "O", "O", "O", "O", "O", "O", "Ga", "Ga", "Ga", "Ga", "O", "O", "O", "O", "O", "O", "Ga", "Ga", "Ga", "Ga", "O", "O", "O", "O", "O", "O", "Ga", "Ga", "Ga", "Ga", "O", "O", "O", "O", "O", "O", "Ga", "Ga", "Ga", "Ga", "O", "O", "O", "O", "O", "O", "Ga", "Ga", "Ga", "Ga", "O", "O", "O", "O", "O", "O", "Ga", "Ga", "Ga", "Ga", "O", "O", "O", "O", "O", "O", "Ga", "Ga", "Ga", "Ga", "O", "O", "O", "O", "O", "O", "B", "B", "Sc", "B", "B", "B", "B", "B", "B", "B", "B", "B", "B", "Sc", "B", "B", "B", "B", "B", "B", "B", "B", "B", "B", "B", "B", "Sc", "B", "B", "B", "B", "B", "B", "B", "B", "B", "B", "B", "B", "Sc", "B", "B"], "cartesian_positions_angstrom": [[4.034, 5.552, -14.091], [3.417, 1.051, -14.033], [5.164, 0.738, -13.794], [1.611, 3.384, -13.797], [5.782, 5.982, -13.629], [3.018, 4.45, -13.203], [4.48, 6.963, -13.082], [2.677, 2.182, -13.031], [0.884, 1.966, -13.023], [1.368, 4.795, -12.658], [5.539, 3.414, -12.387], [2.063, 7.192, -12.062], [3.853, 3.268, -12.314], [4.129, 7.102, -11.722], [2.975, 4.39, -11.447], [0.949, 2.278, -11.349], [2.724, 2.699, -11.12], [1.339, 3.938, -11.034], [3.87, 4.992, -10.498], [3.937, 6.431, -10.428], [2.579, 6.857, -10.124], [0.37, 1.667, -10.242], [2.991, 2.209, -9.768], [1.045, 4.286, -9.632], [4.977, 6.707, -9.476], [4.305, 1.198, -8.797], [1.666, 6.245, -8.648], [4.618, 4.623, -8.7], [1.4, 2.478, -8.71], [4.816, 2.912, -7.969], [0.843, 0.73, -7.918], [3.147, 5.396, -7.769], [5.826, 5.439, -7.293], [3.512, 0.737, -7.053], [2.133, 2.929, -7.012], [4.347, 6.241, -6.258], [1.987, 4.67, -6.221], [1.634, 1.056, -6.202], [4.018, 2.565, -6.216], [3.89, 4.348, -5.503], [2.447, 6.54, -5.503], [5.487, 1.82, -5.255], [2.825, 1.81, -4.737], [1.208, 4.343, -4.516], [5.116, 6.557, -4.536], [1.357, 2.582, -3.738], [4.298, 1.05, -3.738], [4.627, 4.682, -3.738], [1.687, 6.214, -3.738], [0.873, 0.713, -2.982], [4.781, 2.919, -2.982], [3.157, 5.448, -2.76], [5.819, 5.448, -2.225], [3.536, 0.713, -2.003], [2.119, 2.919, -2.003], [4.349, 6.214, -1.246], [1.965, 4.682, -1.246], [1.635, 1.05, -1.246], [4.019, 2.582, -1.246], [3.865, 4.345, -0.489], [2.449, 6.551, -0.489], [5.49, 1.816, -0.267], [2.827, 1.816, 0.267], [1.203, 4.345, 0.489], [5.111, 6.551, 0.489], [1.357, 2.582, 1.246], [4.298, 1.05, 1.246], [4.627, 4.682, 1.246], [1.687, 6.214, 1.246], [0.873, 0.713, 2.003], [4.781, 2.919, 2.003], [3.157, 5.448, 2.225], [0.494, 5.448, 2.76], [3.536, 0.713, 2.982], [2.119, 2.919, 2.982], [4.349, 6.214, 3.738], [1.965, 4.682, 3.738], [1.635, 1.05, 3.738], [4.019, 2.582, 3.738], [3.843, 4.342, 4.542], [2.453, 6.561, 4.521], [5.49, 1.81, 4.749], [2.817, 1.812, 5.305], [1.176, 4.387, 5.524], [5.086, 6.529, 5.549], [4.298, 1.039, 6.214], [1.347, 2.622, 6.201], [1.696, 6.188, 6.207], [4.551, 4.733, 6.285], [4.806, 2.945, 6.968], [0.828, 0.671, 6.99], [3.074, 5.43, 7.289], [5.724, 5.435, 7.983], [2.152, 2.892, 7.986], [3.575, 0.737, 8.087], [1.651, 1.006, 8.609], [4.044, 2.547, 8.619], [1.942, 4.696, 8.761], [4.474, 6.293, 9.097], [0.288, 1.977, 9.56], [2.608, 6.624, 9.572], [3.734, 4.204, 9.614], [0.98, 4.026, 10.585], [5.347, 6.758, 10.687], [3.106, 2.288, 10.732], [0.6, 2.676, 10.727], [3.435, 3.63, 10.882], [2.09, 6.791, 11.594], [2.471, 1.778, 12.02], [1.383, 4.478, 12.022], [5.012, 6.78, 12.079], [0.792, 2.021, 12.232], [3.059, 4.405, 12.264], [3.338, 0.647, 12.92], [3.987, 5.612, 13.031], [0.462, 5.511, 12.994], [1.94, 3.162, 13.068], [5.138, 0.857, 13.093], [4.561, 3.193, 14.02], [1.36, 6.768, 13.935], [3.089, 6.824, 13.967], [1.847, 3.193, 14.746], [3.521, 0.812, 14.722], [5.69, 5.502, 14.737], [3.909, 5.574, 14.842], [5.292, 0.774, 14.852], [2.739, 1.999, 15.601], [2.9, 4.36, 15.626], [5.006, 6.778, 15.692], [1.142, 4.448, 15.759], [0.95, 1.926, 15.704], [2.31, 6.851, 16.396], [3.671, 3.148, 16.597], [5.376, 3.196, 16.487], [5.131, 6.74, 17.392], [0.966, 4.248, 17.537], [2.626, 1.849, 17.35], [0.858, 2.051, 17.505], [2.792, 4.488, 17.378], [0.212, 5.379, 18.533], [5.207, 0.799, 18.33], [1.974, 3.162, 18.369], [3.392, 0.603, 18.155], [3.851, 5.743, 18.134], [4.486, 3.057, 19.018], [1.424, 6.741, 19.078], [3.168, 6.812, 19.299]]}, "structure_relaxed_in_r2scan": {"lattice_angstrom": [[5.325, 0.0, 0.0], [0.659, 7.264, 0.0], [0.14, -0.076, 33.803]], "species": ["B", "B", "B", "B", "B", "B", "B", "B", "B", "B", "B", "Sc", "B", "O", "B", "B", "B", "B", "O", "B", "O", "O", "O", "O", "O", "Ga", "Ga", "Ga", "Ga", "O", "O", "O", "O", "O", "O", "Ga", "Ga", "Ga", "Ga", "O", "O", "O", "O", "O", "O", "Ga", "Ga", "Ga", "Ga", "O", "O", "O", "O", "O", "O", "Ga", "Ga", "Ga", "Ga", "O", "O", "O", "O", "O", "O", "Ga", "Ga", "Ga", "Ga", "O", "O", "O", "O", "O", "O", "Ga", "Ga", "Ga", "Ga", "O", "O", "O", "O", "O", "O", "Ga", "Ga", "Ga", "Ga", "O", "O", "O", "O", "O", "O", "Ga", "Ga", "Ga", "Ga", "O", "O", "O", "O", "O", "O", "B", "B", "Sc", "B", "B", "B", "B", "B", "B", "B", "B", "B", "B", "Sc", "B", "B", "B", "B", "B", "B", "B", "B", "B", "B", "B", "B", "Sc", "B", "B", "B", "B", "B", "B", "B", "B", "B", "B", "B", "B", "Sc", "B", "B"], "cartesian_positions_angstrom": [[4.037, 5.61, -14.002], [3.415, 0.939, -13.894], [5.225, 0.736, -13.834], [1.648, 3.332, -13.739], [5.86, 5.9, -13.664], [3.047, 4.497, -13.152], [4.735, 6.936, -12.971], [2.654, 2.061, -12.926], [0.893, 1.912, -12.996], [1.393, 4.743, -12.664], [5.551, 3.372, -12.36], [2.372, 7.028, -12.398], [3.846, 3.226, -12.318], [4.407, 7.048, -11.617], [2.984, 4.35, -11.421], [0.931, 2.221, -11.31], [2.728, 2.666, -11.08], [1.344, 3.91, -11.013], [3.867, 4.959, -10.452], [3.971, 6.419, -10.416], [2.59, 6.854, -10.245], [0.342, 1.737, -10.139], [2.982, 2.211, -9.716], [1.057, 4.309, -9.612], [4.939, 6.674, -9.349], [4.316, 1.212, -8.804], [1.662, 6.252, -8.758], [4.604, 4.625, -8.689], [1.393, 2.492, -8.683], [4.812, 2.928, -7.913], [0.858, 0.706, -7.903], [3.115, 5.408, -7.742], [5.817, 5.431, -7.265], [3.523, 0.747, -7.009], [2.118, 2.924, -6.972], [4.355, 6.238, -6.271], [1.967, 4.69, -6.24], [1.636, 1.04, -6.209], [4.012, 2.57, -6.207], [3.874, 4.347, -5.474], [2.456, 6.544, -5.468], [5.49, 1.815, -5.23], [2.826, 1.811, -4.706], [1.207, 4.347, -4.497], [5.113, 6.553, -4.514], [1.357, 2.582, -3.738], [4.298, 1.05, -3.738], [4.627, 4.682, -3.738], [1.687, 6.214, -3.738], [0.873, 0.713, -2.982], [4.781, 2.919, -2.982], [3.157, 5.448, -2.76], [5.819, 5.448, -2.225], [3.536, 0.713, -2.003], [2.119, 2.919, -2.003], [4.349, 6.214, -1.246], [1.965, 4.682, -1.246], [1.635, 1.05, -1.246], [4.019, 2.582, -1.246], [3.865, 4.345, -0.489], [2.449, 6.551, -0.489], [5.49, 1.816, -0.267], [2.827, 1.816, 0.267], [1.203, 4.345, 0.489], [5.111, 6.551, 0.489], [1.357, 2.582, 1.246], [4.298, 1.05, 1.246], [4.627, 4.682, 1.246], [1.687, 6.214, 1.246], [0.873, 0.713, 2.003], [4.781, 2.919, 2.003], [3.157, 5.448, 2.225], [0.494, 5.448, 2.76], [3.536, 0.713, 2.982], [2.119, 2.919, 2.982], [4.349, 6.214, 3.738], [1.965, 4.682, 3.738], [1.635, 1.05, 3.738], [4.019, 2.582, 3.738], [3.851, 4.347, 4.512], [2.443, 6.554, 4.492], [5.489, 1.812, 4.714], [2.824, 1.814, 5.263], [1.169, 4.374, 5.476], [5.087, 6.539, 5.503], [4.301, 1.043, 6.22], [1.355, 2.626, 6.209], [1.679, 6.18, 6.21], [4.558, 4.726, 6.288], [4.812, 2.935, 6.952], [0.858, 0.684, 6.942], [3.076, 5.423, 7.227], [5.771, 5.459, 7.891], [2.192, 2.897, 7.94], [3.592, 0.73, 8.042], [1.675, 0.991, 8.577], [4.063, 2.521, 8.649], [1.966, 4.699, 8.761], [4.494, 6.262, 9.075], [0.35, 1.982, 9.496], [2.628, 6.627, 9.517], [3.831, 4.286, 9.501], [1.064, 4.039, 10.498], [5.379, 6.789, 10.598], [3.251, 2.382, 10.623], [0.692, 2.684, 10.668], [3.542, 3.738, 10.797], [2.15, 6.84, 11.581], [2.597, 1.817, 11.946], [1.474, 4.5, 11.996], [5.073, 6.815, 12.006], [0.905, 2.038, 12.149], [3.158, 4.489, 12.177], [3.406, 0.68, 12.857], [4.045, 5.688, 12.99], [0.519, 5.557, 12.9], [2.138, 3.171, 12.995], [5.226, 0.873, 12.984], [4.597, 3.24, 13.958], [1.366, 6.81, 13.963], [3.081, 6.883, 13.896], [2.138, 3.191, 14.683], [3.492, 0.711, 14.763], [5.663, 5.449, 14.6], [3.925, 5.74, 14.822], [5.277, 0.908, 14.72], [2.739, 1.896, 15.64], [2.916, 4.519, 15.609], [5.207, 6.804, 15.587], [1.101, 4.297, 15.546], [0.96, 2.12, 15.538], [2.348, 6.92, 16.465], [3.717, 3.188, 16.394], [5.408, 3.237, 16.489], [5.134, 6.798, 17.282], [1.106, 4.38, 17.392], [2.79, 2.008, 17.376], [0.983, 2.023, 17.369], [2.916, 4.431, 17.364], [0.395, 5.506, 18.354], [5.389, 0.803, 18.15], [1.947, 3.209, 18.337], [3.6, 0.816, 18.18], [3.994, 5.637, 18.092], [4.614, 3.125, 18.935], [1.554, 6.797, 18.972], [3.264, 6.871, 19.035]]}}], "notes_on_the_results": {"notes": ["in cell 1 one or more of the contact's atoms have at least four O neighbours, as in their oxide, which the mixed layer's thickness can miss; the barrier is that of this reacted interface", "in cell 1 the two interfaces together hold much more O than the semiconductor's formula gives, as the search could add and remove atoms; a real contact with less O to draw on could have another barrier", "at electron barriers under 0.27 eV the Fermi level is inside r²SCAN's own conduction band, whose electrons may hold the barrier up", "a negative interface energy may mean that the two crystals gain by reacting, or may come from where a free chemical potential was put in its range. The barrier is that of the arrangements found, and another search could give a different one", "the search could add or remove atoms at the chemical potentials given, as if from a reservoir, and the interface energy includes what that gained; had the two crystals been their only source, with pure elements left over, the same cells would give 0.54 J/m², or less if those elements reacted in turn"]}, "run_times": ["structure search with the learned potential PET-MAD (147 atoms): 763 s on 16 vCPUs (AMD EPYC).", "r²SCAN relaxation in our DFT code (147 atoms): 331 s on 16 vCPUs (Intel Xeon).", "r²SCAN single point in our DFT code (147 atoms): 913 s on 16 vCPUs (Intel Xeon)."]}